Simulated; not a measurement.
{"formula": "NiInTeO6", "space_group": "P4_2nm", "property": "dielectric response", "method": {"name": "PBEsol+U (U = 6.2 eV on Ni) perturbation theory, at 0 K", "program": "dft", "known_error": "In our tests of PBEsol on magnetic insulators, nearly all with a U, the electronic permittivity was typically 17% above the measured one (17 crystals, whose mean errors ran from 5 to 40%), and the static one typically 15% off, mostly too high, and at worst by about 43% (19, many measured at room temperature)."}, "notes": ["The values leave out spin–orbit coupling.", "The remaining notes are on the crystal's structure and ground state.", "In our tests on oxides, the gap in r²SCAN with a U missed measured ones by 0.5 eV on average, and was about as often too wide as too narrow.", "r²SCAN+U can choose the wrong magnetic order, or give one to a crystal that really has none."], "caution": "The crystal's structure or ground state is in some doubt; see the notes after the results.", "values": {"static_permittivity": null, "electronic_permittivity": null, "ionic_permittivity": null, "refractive_index": null, "principal_refractive_indices": null, "birefringence": null, "reflectance_below_the_gap": null, "electronic_polarisability_Å3_per_formula_unit": null, "static_permittivity_tensor": null, "electronic_permittivity_tensor": null, "born_charges_e": null, "infrared_active_frequencies_cm-1": null, "permittivity_that_each_adds": null, "other_optical_frequencies_cm-1": null, "highest_polar_longitudinal_frequency_cm-1": null}, "structure": {"cell": {"a": 4.724, "c": 9.162}, "sites": [["Ni", "2a", 0, 0, 0], ["In", "2a", 0, 0, 0.3336], ["Te", "2a", 0, 0, 0.6661], ["O", "4c", 0.1776, 0.1776, 0.8349], ["O", "4c", 0.196, 0.196, 0.5166], ["O", "4c", 0.2053, 0.2053, 0.1597]], "relaxed_in": "r²SCAN+U (U = 2.4 eV on Ni)", "starting_structure": "a calculated one from the Alexandria database"}, "ground_state": {"method": "r²SCAN+U", "program": "dft", "energy_above_hull_meV_per_atom": 99, "magnetic_order": "antiferromagnetic"}, "notes_on_the_results": {"notes": ["No permittivity is given. In r²SCAN+U the gap is under 0.3 eV, so the crystal was relaxed again in PBEsol+U, with a U of 6.2 eV on Ni. These results are for that crystal, and the structure that is given is the one from which it began. The new cell is 2.2% larger. In PBEsol+U the crystal has no gap, so it screens a steady field completely.", "The remaining notes are on the crystal's structure and ground state.", "The ground state's band edges weren't searched for again with spin–orbit coupling, so its gap with that may be too wide."]}, "run_times": {"this_property": ["PBEsol+U single point, 2 runs (36 atoms, 24 k-points, spin-polarised): 34 to 36 s each on 4 vCPUs (AMD EPYC).", "PBEsol+U single point (36 atoms, 224 k-points, spin-polarised): 86 s on 16 vCPUs (AMD EPYC).", "PBEsol+U search for the lowest filling of the orbitals (36 atoms, 12 k-points, spin-polarised, light settings): 2.5 min on 4 vCPUs (AMD EPYC).", "PBEsol+U relaxation (36 atoms, 90 k-points, spin-polarised, 7 steps): 85 s on 16 vCPUs (AMD EPYC).", "PBEsol+U single point with band energies (36 atoms, 224 k-points, bands at 175 k-points, spin-polarised): 3.3 min on 16 vCPUs (AMD EPYC).", "Together these used 1.9 vCPU-hours."]}}